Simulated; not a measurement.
{"material": "amorphous Zr₆₃N₃₇", "nominal_atomic_percent": {"N": 37.0, "Zr": 63.0}, "how_its_cells_were_made": "The learned potential PET-MAD-S 1.6 cooled 6 melts of about 100 atoms (starting temperature 3500 to 4100 K) at 240 to 760 K/ps, with its pressure corrected to DFT's, to 45% of their starting temperature, and then to 300 K in a few ps. VASP, in r²SCAN at one k-point, without spin, then relaxed each glass's atoms and volume at 0 K. Springs keep nitrogen atoms from pairing while a cell is hot, so a real melt might lose that nitrogen as gas. So fast a quench leaves more disorder than a real glass has, and the composition may really crystallise or unmix.", "cell": "Number 5 of 5. One cell's values scatter about the glass's.", "atoms_in_the_cell": {"N": 38, "Zr": 64}, "structure": {"method": "A learned potential's quench, relaxed in r²SCAN by VASP.", "cubic_cell_side_angstrom": 11.745, "positions_angstrom": {"N": [[9.86, 4.03, 5.43], [11.42, 7.42, 3.33], [8.78, 6.14, 2.1], [1.7, 9.74, 5.75], [7.93, 5.57, 10.88], [4.03, 3.33, 5.51], [10.89, 1.17, 0.18], [2.3, 8.83, 2.0], [4.31, 9.57, 4.23], [9.87, 9.75, 0.12], [7.11, 8.61, 3.43], [4.81, 11.23, 8.0], [6.43, 7.78, 0.88], [6.86, 7.39, 7.0], [1.15, 0.71, 3.85], [8.16, 2.99, 1.55], [5.31, 3.98, 11.55], [0.57, 2.25, 6.81], [3.75, 3.55, 2.5], [9.61, 7.55, 9.82], [1.01, 7.78, 8.58], [0.05, 3.84, 9.51], [3.19, 5.68, 7.71], [7.18, 0.76, 4.88], [7.39, 10.55, 8.52], [0.52, 5.58, 6.84], [3.86, 1.7, 9.54], [6.95, 10.77, 11.59], [11.03, 4.24, 3.02], [3.06, 9.1, 10.67], [1.59, 5.72, 1.44], [9.23, 5.32, 8.08], [5.41, 3.61, 7.81], [1.81, 0.37, 11.0], [2.98, 5.76, 10.59], [9.86, 9.76, 3.33], [3.22, 0.37, 1.92], [9.49, 2.3, 7.98]], "Zr": [[5.42, 11.74, 1.22], [7.75, 6.77, 8.92], [11.53, 9.01, 5.0], [10.77, 0.53, 7.24], [8.49, 0.62, 8.87], [11.36, 9.21, 1.75], [1.49, 3.95, 2.63], [3.17, 11.01, 9.43], [7.55, 3.5, 11.29], [0.9, 9.78, 7.8], [2.11, 3.93, 6.29], [1.31, 5.53, 8.9], [7.78, 9.68, 1.67], [8.69, 7.34, 0.27], [2.05, 7.24, 6.47], [1.52, 0.48, 5.98], [6.6, 11.69, 6.79], [6.72, 6.46, 2.56], [7.49, 3.48, 8.21], [10.35, 2.81, 1.43], [8.48, 9.16, 7.05], [5.85, 6.18, 11.14], [10.36, 2.37, 10.09], [3.77, 5.05, 0.98], [0.99, 0.95, 1.56], [4.31, 4.93, 4.08], [3.32, 7.59, 9.2], [2.24, 7.44, 0.24], [3.23, 1.84, 3.77], [11.09, 6.02, 1.69], [10.8, 11.66, 3.61], [8.73, 0.43, 0.18], [10.83, 3.88, 7.41], [11.55, 11.36, 10.63], [5.86, 0.21, 9.89], [11.52, 8.17, 10.47], [5.94, 8.26, 5.18], [6.14, 2.84, 5.38], [11.39, 5.67, 4.86], [4.07, 4.06, 9.52], [5.83, 3.11, 1.88], [8.21, 10.48, 4.54], [11.52, 2.59, 4.58], [1.56, 2.05, 8.92], [8.86, 4.34, 3.44], [1.87, 7.09, 3.19], [5.21, 5.71, 7.11], [2.27, 10.42, 3.6], [3.77, 10.25, 6.37], [8.31, 5.66, 6.12], [5.8, 9.06, 8.26], [10.74, 7.13, 7.72], [3.38, 1.8, 11.63], [5.32, 11.51, 4.09], [9.21, 7.63, 3.63], [7.89, 1.32, 2.93], [8.46, 9.65, 10.18], [5.32, 9.19, 11.24], [4.27, 1.76, 7.37], [4.7, 8.58, 2.35], [10.02, 5.3, 10.19], [1.15, 4.31, 11.41], [8.82, 2.06, 5.8], [2.61, 10.42, 0.56]]}}, "density": {"method": "The volume that VASP's r²SCAN gave after the learned potential's quench.", "known_error": "Against 31 measured amorphous metals it was 3% high on average, and its root-mean-square error in a change was 9%.", "g_per_cm3": 6.53}, "resistivity": {"method": "Calculated by the Kubo–Greenwood formula, in r²SCAN without spin, by our plane-wave PAW DFT code, at 500 eV on a shifted 3×3×3 mesh. The formula's delta function is broadened to a half-width of 0.1 eV at 1/e of its height. The conductivity is averaged over the axes. The structure is VASP's relaxed one, with no thermal motion, so the temperature enters only by the Fermi function. Spin–orbit coupling, localisation beyond the cell, and a real sample's impurities, voids and surfaces are left out.", "known_error": "It narrowly missed our bar on 93 measured amorphous metals with under 40% of Mn, Fe and Co. It was about 10% low on average, and the root-mean-square error of the logarithm was 26% (32% among films), against 53% for one constant. By a split made afterwards, the 71 that are based on transition metals give 21% against 28%, with 83% of clearly different pairs in the right order, where our bar is 85%. All ten that measure over 300 µΩ cm came out at 0.4 to 0.7 of that. Only one of the 93 held nitrogen, and none was a boride or phosphide of an early transition metal.", "cautions": ["Some of these results are doubtful; see the notes after them."], "at_300_k_microohm_cm": 255.0, "at_other_broadenings_microohm_cm": {"0.05 eV": 264.0, "0.2 eV": 256.0, "0.4 eV": 243.0}, "notes_on_the_results": {"cautions": ["In this cell, Bragg reflections are stronger than in most of our glasses, and such partial order can lower the resistivity.", "The ten checked alloys that were calculated at over 200 µΩ cm came out at 0.5 to 1.4 of their measured values, and mostly too low."]}}, "density_of_states": {"method": "Our sums over the same levels, in r²SCAN without spin, by our plane-wave PAW DFT code, each broadened by exp(−x²/s²) with s = 0.15 eV, and counting both spins.", "known_error": "It wasn't checked against measurements. A measured Sommerfeld coefficient is larger than the bare one, by the electrons' coupling to vibrations and spins.", "at_the_fermi_level_per_ev_and_atom": 0.51}, "run_times": ["r²SCAN ground state and Kubo–Greenwood sums in our DFT code (102 atoms): 170 s on 16 vCPUs (AMD EPYC)."]}